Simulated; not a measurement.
{"formula": "PrPt4In", "space_group": "F-43m", "property": "relaxed structure and formation energy", "method": {"name": "r²SCAN", "program": "our DFT code", "known_error": "On compounds of trivalent lanthanides with 4f in the core in our tests, it missed measured volumes by 1.5% and five formation enthalpies by 0.1 eV per atom on average. Its competing phases and elements may have used one too. Put on one zero, their energies agreed within 0.13 meV per atom in nine of ten, but about one magnetic run in fifty ended in another state."}, "notes": ["A learned potential took the relaxation's first steps, and DFT finished it. No distortion of lower symmetry was looked for, except any that an order of spins or orbitals brings, so the crystal may be unstable against one.", "The values with spin–orbit coupling rest on a further run, with no atom moved. All the others leave it out. In our tests on six compounds, our DFT code and VASP differed by 0.01 eV per atom on average in the coupling's effect on the formation energy. The coupling's change in the states at the Fermi level is from a coarse mesh of k-points, which in our tests left it up to 0.06 per eV per atom off.", "The hull is built from a list of measured and predicted phases of these elements, in the same method. Most of those were relaxed by a learned potential and then loosely by DFT, which in a few left the potential's cell as it was.", "The states at the Fermi level are averaged over about 0.1 eV.", "The formation energy is relative to double hcp Pr, fcc Pt and tetragonal In.", "Our list of phases has no other structure of this formula, so none was compared.", "Pr is calculated as trivalent, with its 4f electrons held in the core, so their moment and levels are left out. Its PAW file is pslibrary's, regenerated with an added f projector that was set by agreement with VASP.", "Holding 4f in the core leaves false steps in formation energy from one lanthanide to the next. The energy above the hull mostly cancels these steps. A frozen 4f shell overstates the lanthanides' contraction. In our r²SCAN tests against measured cells, insulators' volumes were typically 2% too large with Pr or Nd and 1 to 2% too small with Dy to Tm, against 0.5% too large with Y, La or Lu.", "Its values with spin–orbit coupling are our DFT code's without it, plus the changes that VASP finds in r²SCAN, since our DFT code can't add it with our PAW files that hold 4f electrons in the core."], "values": {"formation_energy_eV_per_atom": -0.863, "energy_above_hull_meV_per_atom": 0, "band_gap_eV": 0.0, "states_at_fermi_level_per_eV_per_atom": 0.53, "unenhanced_sommerfeld_coefficient_mJ_per_K2_per_mol_of_atoms": 1.24, "density_g_per_cm3": 15.23, "volume_Å3_per_atom": 18.83, "magnetic_order_without_4f_moments": "none", "formation_energy_with_spin_orbit_eV_per_atom": -0.832, "band_gap_with_spin_orbit_eV": 0.0, "states_at_fermi_level_with_spin_orbit_per_eV_per_atom": 0.48, "dimensions_of_bonding": 3, "is_polar": false, "nearest_neighbours_Å": {"Pt–Pt": 2.7, "Pr–Pt": 3.18, "Pt–In": 3.18}, "neighbours": {"Pr": "12 Pt at 3.18 Å and 4 In at 3.32 Å", "Pt": "6 Pt (3 at 2.70 and 3 at 2.73 Å), 3 In at 3.18 Å and 3 Pr at 3.18 Å [icosahedron]", "In": "12 Pt at 3.18 Å and 4 Pr at 3.32 Å"}, "lowest_mixture_of_other_formulas": [{"formula": "PrPt3", "space_group": "R-3m", "share_of_atoms": 0.667, "formation_energy_eV_per_atom": -0.968, "structure_is_by_analogy": true}, {"formula": "PtIn", "space_group": "P6_3/mmc", "share_of_atoms": 0.333, "formation_energy_eV_per_atom": -0.626, "structure_is_from": "OQMD"}], "energy_above_that_mixture_meV_per_atom": -9}, "structure": {"cell": {"a": 7.674}, "sites": [["Pr", "4a", 0, 0, 0], ["Pt", "16e", 0.6243, 0.6243, 0.6243], ["In", "4c", 0.25, 0.25, 0.25]], "relaxed_in": "r²SCAN", "before_relaxation": {"source": "a calculated one from the Materials Project", "space_group": "F-43m", "cell": {"a": 7.679}, "sites": [["Pr", "4a", 0, 0, 0], ["Pt", "16e", 0.6243, 0.6243, 0.6243], ["In", "4c", 0.25, 0.25, 0.25]]}}, "notes_on_the_results": {"notes": ["The relaxed crystal is itself among the listed phases, one from the Materials Project, and the Materials Project or the COD lists a sample in its space group.", "No lower state came from starting with parallel spins."]}, "run_times": {"relaxation_and_ground_state": ["The learned potential PET-OMat, first guess at the structure, which DFT may not use (6 atoms): 8 s on 4 vCPUs (AMD EPYC).", "Our DFT code, r²SCAN single point, 5 runs (6 atoms): from 7 s (7×7×7 k-mesh, light settings) to 10 s (9×9×9 k-mesh) on 4 vCPUs (AMD EPYC), summing to 44 s.", "Our DFT code, r²SCAN relaxation (6 atoms, 7×7×7 k-mesh, 4 steps): 10 s on 4 vCPUs (AMD EPYC).", "Our DFT code, r²SCAN single point with band energies (6 atoms, 432 k-points, bands at 72 k-points): 11 s on 4 vCPUs (AMD EPYC)."]}}